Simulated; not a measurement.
{"material": "amorphous Ta₆₁Ti₃₉ oxide", "family": "optical oxide films and glasses", "design": {"base": "Ti", "second": "Ta", "second_percent": 61, "third": null, "third_percent": 0, "fourth": null, "fourth_percent": 0}, "nominal_atomic_percent": {"O": 69.74, "Ta": 18.46, "Ti": 11.8}, "method": "One cell of this glass, which learned potentials quenched from the melt and DFT then relaxed. One cell's values scatter about the glass's. Springs kept the hot anions from pairing. So fast a quench leaves more disorder than a real glass has, and the composition may really crystallise or unmix. VASP then calculated the cells in r²SCAN+rVV10 at one k-point, without spin. A cell counts as relaxed if no force is over 0.15 eV/Å. A learned potential proposes how the ions follow a strain or a field, and directions in which it slides are pinned. That can leave one cell's modulus a fifth too high. The moduli are Voigt's averages, an upper bound. Neighbours are counted within 1.32 times the cation's usual distance to its three nearest anions, and their means are over the cations. The mean bond length averages each kind of bond's median. The formation energy is from the elements' crystals and molecules, whose runs had their own cutoff and k-meshes, with no correction. The electrons' responses are plain r²SCAN's. The spectrum is of independent electrons on a finer mesh, with the empty bands raised by HSE06's shift. Tauc's line is fitted where α is 30,000 to 200,000 per cm, and no gap is given where it ends well below the cells' lowest transitions. The index is at 633 nm, from ε∞ in a finite field, with that spectrum's dispersion.", "check_against_measurements": {"summary": "Against measurements on dense films and bulk glasses of oxides and oxynitrides, this method's mean error, and its root-mean-square error in a change, were: density 1% low and 5% (45 cases); Young's modulus 18% low and 21% (29 cases); index 1% high and 3% (34 cases); dielectric constant κ 3% low and 37% (76 cases); Tauc gap 13% low and 23% (31 cases, and 1 with no value). Over amorphous materials of all sorts, they were 1% high and 2% for 50 bond lengths, and 1% high and 13% for 53 coordination numbers. No formation energy or thermal conductivity was compared.", "properties": {"density": {"bar": "met", "least_change_taken_as_resolved": "12%"}, "Young's modulus": {"bar": "missed, with an error in a change of 21% (23% among films), against a bar of 11% and 64% for predicting no change", "least_change_taken_as_resolved": "26%"}, "refractive index": {"bar": "missed, with an error in a change of 4.1% among films, against a bar of 3.5% and 19% for predicting no change", "least_change_taken_as_resolved": "7%"}, "dielectric constant κ": {"bar": "missed, with an error in a change of 37% (45% among films), against a bar of 15% and 90% for predicting no change", "least_change_taken_as_resolved": "57%"}, "Tauc gap": {"bar": "missed, with an error in a change of 23%, against a bar of 9% and 39% for predicting no change", "least_change_taken_as_resolved": "26%"}, "mean bond length": {"bar": "missed, with an error in a change of 2.7% among films, against a bar of 2% and 22% for predicting no change", "least_change_taken_as_resolved": "4%"}, "mean coordination number": {"bar": "missed, with an error in a change of 13% (15% among films), against a bar of 10% and 69% for predicting no change", "least_change_taken_as_resolved": "17%"}}}, "atoms_in_the_cell": {"O": 67, "Ta": 18, "Ti": 11}, "density_g_per_cm3": 6.342, "youngs_modulus_gpa": 94.82, "mean_coordination": 5.483, "mean_bond_length_angstrom": 1.932, "formation_energy_ev_per_atom": -3.12, "bulk_modulus_gpa": 75.895, "shear_modulus_gpa": 36.702, "failures": [], "structure_from_the_learned_potential": {"cubic_cell_side_angstrom": 10.846, "positions_angstrom": {"O": [[6.161, 10.074, 9.903], [0.935, 10.294, 9.477], [3.6, 10.81, 8.814], [1.212, 7.453, 6.098], [10.823, 9.223, 4.492], [4.393, 9.681, 2.275], [4.155, 6.978, 1.508], [7.094, 2.234, 4.762], [4.398, 2.648, 9.499], [4.953, 1.443, 3.096], [8.997, 2.405, 6.611], [2.889, 2.137, 7.51], [7.034, 3.398, 1.11], [9.85, 8.831, 0.122], [6.977, 5.339, 10.351], [0.913, 5.316, 9.961], [8.966, 4.32, 5.037], [8.905, 7.224, 5.202], [6.004, 6.573, 6.673], [4.407, 1.065, 5.522], [4.95, 3.511, 6.208], [7.432, 7.995, 8.692], [5.538, 4.514, 8.622], [9.764, 0.904, 0.095], [5.557, 6.701, 3.662], [3.437, 6.448, 5.307], [4.582, 0.703, 0.546], [4.095, 9.052, 10.804], [5.087, 8.971, 7.592], [5.751, 0.504, 7.719], [1.855, 10.33, 1.312], [10.199, 3.563, 8.759], [4.939, 6.938, 9.281], [8.108, 5.27, 7.823], [0.406, 5.536, 3.966], [6.962, 8.385, 1.211], [8.422, 5.138, 2.557], [0.354, 1.268, 7.529], [2.13, 3.956, 4.941], [0.522, 4.025, 1.436], [10.166, 9.634, 6.885], [0.09, 5.16, 6.686], [2.743, 5.023, 7.456], [2.452, 8.062, 8.44], [1.524, 7.764, 0.361], [9.297, 3.387, 0.202], [4.691, 4.391, 0.83], [9.474, 7.438, 2.582], [2.457, 2.349, 2.29], [6.769, 1.918, 10.119], [5.187, 4.015, 3.635], [2.203, 10.241, 6.852], [10.289, 10.198, 2.152], [1.456, 2.225, 9.996], [2.049, 8.323, 3.08], [8.114, 9.479, 3.595], [10.72, 7.626, 8.522], [2.371, 0.148, 3.758], [8.638, 1.942, 2.625], [7.492, 9.475, 6.302], [8.44, 0.139, 8.43], [9.303, 0.494, 5.162], [10.819, 2.682, 3.946], [9.399, 6.183, 0.065], [2.732, 5.102, 2.746], [4.456, 9.184, 5.242], [7.381, 0.008, 1.251]], "Ta": [[8.986, 2.271, 4.465], [9.446, 4.175, 7.21], [4.008, 3.654, 7.733], [1.775, 5.527, 5.872], [9.077, 9.146, 5.194], [4.508, 5.308, 2.48], [6.572, 6.311, 8.533], [1.369, 3.672, 3.068], [6.996, 9.819, 8.105], [4.997, 7.362, 5.286], [1.836, 0.95, 8.644], [3.503, 0.72, 2.291], [2.984, 8.374, 1.438], [8.705, 8.939, 1.852], [9.44, 5.899, 3.942], [0.083, 7.012, 10.218], [8.146, 1.724, 0.795], [4.099, 10.52, 6.636]], "Ti": [[5.162, 0.933, 9.635], [5.777, 9.758, 0.911], [1.075, 9.856, 3.213], [0.086, 10.362, 0.292], [5.833, 3.728, 10.445], [0.308, 3.652, 10.421], [1.034, 8.65, 7.341], [5.366, 2.473, 4.639], [4.032, 8.485, 9.06], [8.318, 4.846, 0.753], [9.623, 0.597, 7.101]]}}, "structure_relaxed_by_dft": {"cubic_cell_side_angstrom": 10.833, "positions_angstrom": {"O": [[6.098, 10.014, 9.855], [0.933, 10.246, 9.458], [3.584, 10.74, 8.82], [1.169, 7.455, 6.081], [10.807, 9.249, 4.509], [4.398, 9.682, 2.273], [4.211, 7.014, 1.496], [7.091, 2.254, 4.746], [4.392, 2.637, 9.51], [4.972, 1.489, 3.055], [8.976, 2.397, 6.606], [2.958, 2.042, 7.493], [7.042, 3.365, 1.114], [9.831, 8.776, 0.112], [7.004, 5.314, 10.353], [1.047, 5.301, 9.889], [8.97, 4.308, 5.044], [8.887, 7.222, 5.184], [6.009, 6.569, 6.718], [4.385, 1.112, 5.47], [4.973, 3.51, 6.23], [7.444, 7.996, 8.683], [5.489, 4.537, 8.658], [9.751, 0.832, 0.086], [5.513, 6.766, 3.738], [3.451, 6.519, 5.445], [4.56, 0.697, 0.531], [4.045, 9.049, 10.789], [5.044, 8.952, 7.493], [5.706, 0.506, 7.697], [1.878, 10.31, 1.315], [10.175, 3.599, 8.771], [4.948, 7.0, 9.3], [8.092, 5.273, 7.821], [0.421, 5.552, 3.963], [6.928, 8.312, 1.183], [8.447, 5.049, 2.562], [0.333, 1.309, 7.538], [2.157, 3.974, 4.92], [0.547, 4.08, 1.413], [10.121, 9.626, 6.882], [0.1, 5.139, 6.677], [2.7, 4.965, 7.465], [2.418, 8.039, 8.444], [1.518, 7.743, 0.394], [9.311, 3.302, 0.225], [4.71, 4.411, 0.859], [9.419, 7.388, 2.553], [2.464, 2.371, 2.268], [6.757, 1.886, 10.105], [5.207, 4.067, 3.654], [2.139, 10.267, 6.875], [10.295, 10.129, 2.142], [1.448, 2.224, 9.972], [2.053, 8.319, 3.114], [8.106, 9.459, 3.555], [10.679, 7.595, 8.486], [2.376, 0.181, 3.748], [8.622, 1.862, 2.621], [7.427, 9.442, 6.245], [8.383, 0.135, 8.401], [9.271, 0.489, 5.168], [10.807, 2.705, 3.905], [9.497, 6.06, 0.04], [2.754, 5.158, 2.752], [4.359, 9.258, 5.204], [7.383, 10.762, 1.202]], "Ta": [[8.98, 2.274, 4.455], [9.422, 4.175, 7.193], [4.002, 3.628, 7.737], [1.785, 5.538, 5.873], [9.044, 9.143, 5.166], [4.536, 5.372, 2.504], [6.561, 6.301, 8.558], [1.385, 3.707, 3.051], [6.962, 9.773, 8.065], [5.002, 7.46, 5.375], [1.815, 0.916, 8.629], [3.515, 0.743, 2.27], [2.98, 8.374, 1.46], [8.675, 8.9, 1.799], [9.435, 5.892, 3.931], [0.148, 6.956, 10.167], [8.141, 1.689, 0.783], [4.047, 10.572, 6.607]], "Ti": [[5.148, 0.922, 9.606], [5.764, 9.696, 0.893], [1.087, 9.853, 3.239], [0.096, 10.304, 0.306], [5.816, 3.719, 10.457], [0.334, 3.677, 10.39], [0.993, 8.642, 7.333], [5.364, 2.508, 4.623], [4.0, 8.519, 9.034], [8.348, 4.789, 0.758], [9.599, 0.604, 7.103]]}}, "run_times": ["melt and quench on the learned potential PET-MAD-S 1.6, 6 runs (96 to 99 atoms): 4,000 to 5,630 s each on 4 vCPUs (Intel Xeon).", "r²SCAN+rVV10 relaxation in VASP, 6 runs (96 to 99 atoms): 530 to 2,783 s each on 16 vCPUs (AMD EPYC).", "r²SCAN response to a field in VASP, 4 runs (96 to 99 atoms): 1,227 to 3,271 s each on 16 vCPUs (AMD EPYC, Intel Xeon).", "r²SCAN+rVV10 force constants in VASP, 4 runs (96 to 99 atoms): 537 to 1,037 s each on 16 vCPUs (AMD EPYC, Intel Xeon).", "r²SCAN+rVV10 elastic constants in VASP, 6 runs (96 to 99 atoms): 949 to 2,565 s each on 16 vCPUs (AMD EPYC, Intel Xeon).", "HSE06 levels in VASP, 4 runs (96 to 99 atoms): 167 to 319 s each on 16 vCPUs (AMD EPYC, Intel Xeon).", "r²SCAN optical spectrum in VASP, 4 runs (96 to 99 atoms): 549 to 1,067 s each on 16 vCPUs (AMD EPYC)."]}